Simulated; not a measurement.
{"step": "MoO2(NH2)Cl2* → MoO2(HCl)(NH)Cl*", "face": "β-Mo₂N(001)", "about": "Part of a network of reactions for the thermal atomic layer deposition of Mo2N on itself. The slab was cut from the crystal at rev-vdW-DF2's lattice (a = 4.244, c = 7.987 Å), and is 10.3 Å thick, with its lowest 67% of atoms held and Mo and N outermost. In rev-vdW-DF2 it had the lowest surface energy of 12 endings with the film's own formula, of 8 low-index faces that aren't polar, each in its smallest cell. In rev-vdW-DF2's tests of this slab with Cl, CO and an adatom, a finer k-mesh than the energies' moved an energy of adsorption by up to 0.03 eV (1.3%), a wider cell (where the site was the same) by 0.01 eV (0.4%), and more held layers by 0.01 eV (0.6%), where the percentages are of those energies' mean size. In rev-vdW-DF2 3.5% of the bulk crystal's phonon modes are imaginary, down to 125i cm⁻¹, so it may distort, though this slab didn't. By that functional's static energies this ending would take up more N wherever the film is stable, so a lone fragment here binds to a face that would probably be partly covered. Vibrations are taken on a rigid slab, so by the reduced mass the stretch of a bond to one of its N, other than H's, can be a quarter or more too low. The film is taken to be this form of the crystal, though it may grow in another, or be amorphous.", "method": "Plane-wave PAW DFT in our DFT code. rev-vdW-DF2 made the structures and vibrations, from starts that learned potentials proposed, and r²SCAN+rVV10, optB88-vdW and RPBE are single points on those structures. optB88-vdW is close kin to rev-vdW-DF2, so their agreement shows little, and RPBE has no dispersion, so it binds large fragments too weakly. A star marks what is adsorbed. Each fragment is alone in its cell on a clean face, where a film that grows is crowded and rough. Energies are electronic, with no zero-point energy unless they say so. The slab is Mo72N36, with its lowest 72 atoms held, in a cell of 1.08 nm² by 27.5 Å, with a dipole correction. Its k-mesh is 2×2 shifted for structures and 3×3 shifted for energies, which are extrapolated from a Gaussian smearing of 0.2 eV. Each energy had a search for lower electronic states. rev-vdW-DF2's also tested for a magnet, and the other methods have spin only where it found one. Wavenumbers are with the slab held still, so by the reduced mass the stretch of a bond to one of its atoms is too low, by up to about half where that atom is much the lighter. Reactants and products are each at their lowest found, and apart, from runs that aren't among those timed here. Atoms count as bonded within 1.22 times the sum of their covalent radii plus 0.1 Å, and hollows of different stacking aren't told apart.", "search": "The learned potential PET-MAD began 18 scans and 40 guesses with the bonds half made, and refined the lowest, which it also tried at 24 other places. Another learned potential climbed from 32 copies of the lowest tops. DFT tried 2 of the lowest paths, and a lower one may exist. Moves between sites and conformers are taken to be faster than the step. One calculator jumped between all these structures, which is the likely cause of any warning on its trajectory's energy.", "known_errors": ["Against 15 barriers of small molecules on Ru, Rh, Ir and NiAl, derived from measurements (three are those of functionals that match molecular beams, one of them RPBE), the mean absolute error was 0.41 eV (46% of the mean size) in rev-vdW-DF2, 0.50 (55%) in r²SCAN+rVV10, 0.35 (39%) in optB88-vdW and 0.16 (18%) in RPBE. On average rev-vdW-DF2 put the 7 from the gas 0.56 eV (77%) too low, the 5 splittings on the surface 0.29 eV (31%) too low and the 3 recombinations 0.28 eV (22%) too high. In rev-vdW-DF2, 29 differences between them of over 0.2 eV (0.87 on average) were 58% off, and 86% had the right sign. So rev-vdW-DF2 missed our pass mark (0.2 eV and 25%, with differences under 50% off and 85% right in sign). RPBE met it. Trends between faces are barely tested. No measured case had a halogen, a precursor or a large ligand, or was on Mo or a silicide.", "In all 26 whole reactions that were checked against tabulated enthalpies (of metal halides, carbonyls and RuO₄), all four methods put the way from the gaseous precursor to the film too far uphill, by a mean 1.6 to 1.9 eV a molecule (47% to 57% of the mean size). Their spread doesn't show this error, and how it's shared among the steps is unknown.", "A random 162 steps were searched again on PET-MAD alone, about three times as hard and from another seed. In rev-vdW-DF2 its top was over 0.1 eV lower (about 14% of a typical barrier) in 24, and that much higher in 11. Only 10 of the lower ones were converged saddles that lead to the products, and those were at most 0.5 eV lower.", "As a test of the program alone, VASP made r²SCAN+rVV10 single points on the same structures for 1099 steps of smaller fragments without spin. Its barriers differed from our DFT code's by a mean 0.004 eV (0.6% of their mean size), and by at most 0.03."], "outcome": "The top is a saddle that was converged on DFT's forces, with a negative curvature along its mode. DFT relaxations from its two sides gave the structures before and after it. Those could stop at 0.05 eV/Å, so either may be a shelf and no true minimum.", "top_above_the_reactants_eV": {"rev-vdW-DF2": 1.44, "r²SCAN+rVV10": 1.54, "optB88-vdW": 1.47, "RPBE": 1.43, "range": "0.11 eV, 7% of their mean size (0.10 eV without RPBE)"}, "reaction_energy_eV": {"rev-vdW-DF2": 1.35, "r²SCAN+rVV10": 1.45, "optB88-vdW": 1.37, "RPBE": 1.37, "range": "0.10 eV, 7% of their mean size (0.10 eV without RPBE)", "signs": "agree"}, "rates": {"about": "By transition-state theory, at kT/h over the highest in free energy of the top and the two sides, with no tunnelling, diffusion or count of equivalent paths. Where two fragments meet, a constant is per site, and is to be multiplied by both coverages. The adsorbate's atoms vibrate harmonically on a rigid slab, with imaginary modes and those under 50 cm⁻¹ raised to that, which understates the entropy of what is loosely bound.", "°C": [200, 300, 400], "forward": {"rev-vdW-DF2_zero_point_change_to_the_top_eV": -0.16, "rev-vdW-DF2_prefactor_over_the_top_at_300_°C_per_s": "9.7e+12", "log10_rate_constant_per_s": {"rev-vdW-DF2": [-0.7, 1.8, 3.5], "r²SCAN+rVV10": [-1.7, 0.9, 2.8], "optB88-vdW": [-1.0, 1.5, 3.2], "RPBE": [-0.6, 1.8, 3.5], "range": [1.1, 0.9, 0.7], "range_without_RPBE": [1.0, 0.9, 0.7]}}, "backward": {"rev-vdW-DF2_zero_point_change_to_the_top_eV": -0.01, "rev-vdW-DF2_prefactor_over_the_top_at_300_°C_per_s": "1.2e+12", "log10_rate_constant_per_s": {"rev-vdW-DF2": [11.3, 11.4, 11.5], "r²SCAN+rVV10": [11.3, 11.4, 11.5], "optB88-vdW": [11.2, 11.3, 11.4], "RPBE": [11.5, 11.6, 11.7], "range": [0.3, 0.3, 0.3], "range_without_RPBE": [0.1, 0.1, 0.1]}}}, "in_rev-vdW-DF2": {"apart": {"MoO2(NH2)Cl2*": "Mo to 4 Mo; Cl to 1 Mo; N to 1 Mo; O to 1 Mo (×2)", "MoO2(HCl)(NH)Cl*": "Mo to 4 Mo; Cl to 1 Mo; N to 1 Mo; O to 1 Mo (×2)"}, "along_the_path": {"before": {"eV_against_the_top_on_the_structures_mesh": -1.43, "parting_N4–H6_Å": 1.02, "forming_Cl3–H6_Å": 3.09, "bonded": "Mo to 4 Mo; Cl to 1 Mo; N to 1 Mo; O to 1 Mo (×2)"}, "top": {"eV_against_the_top_on_the_structures_mesh": 0.0, "parting_N4–H6_Å": 1.84, "forming_Cl3–H6_Å": 1.35, "bonded": "Mo to 4 Mo; Cl to 1 Mo; N to 1 Mo; O to 1 Mo (×2)"}, "after": {"eV_against_the_top_on_the_structures_mesh": -0.1, "parting_N4–H6_Å": 3.41, "forming_Cl3–H6_Å": 1.31, "bonded": "Mo to 4 Mo; Cl to 1 Mo; N to 1 Mo; O to 1 Mo (×2)"}}, "at_the_top": {"bonds_to_the_slab_Å": {"Mo1–Mo(s)": [2.73, 2.73, 2.75, 3.03], "Cl2–Mo(s)": [2.44], "N4–Mo(s)": [2.01], "O7–Mo(s)": [1.97], "O8–Mo(s)": [1.92]}, "own_bonds_Å": {"Mo1–Cl2": 2.61, "Mo1–Cl3": 2.83, "Mo1–N4": 2.01, "N4–H5": 1.03, "Cl3–H6": 1.35, "Mo1–O7": 1.85, "Mo1–O8": 1.93}, "bader_charge_e": -1.73, "bader_charges_e": {"Mo1": 1.59, "Cl2": -0.57, "Cl3": -0.35, "N4": -1.2, "H5": 0.36, "H6": 0.34, "O7": -0.93, "O8": -0.97}, "work_function_eV": {"clean": 4.15, "with_it": 4.76}, "d_band_centre_of_the_bonded_atoms_when_clean_eV": -0.3, "largest_move_of_a_slab_atom_Å": 0.18, "wavenumbers_cm-1": "44i 52 74 118 123 145 170 230 245 265 266 311 357 408 431 479 510 585 638 660 674 869 2138 3375", "structure_Å": "Mo1 0.00 0.00 1.71; Cl2 -1.81 -1.82 2.16; Cl3 -0.13 0.64 4.46; N4 -1.61 1.20 1.89; H5 -2.48 1.12 2.42; H6 -0.81 1.36 3.54; O7 1.31 1.31 1.70; O8 1.16 -1.54 1.81; Mo(s) -1.64 -1.62 -0.27; Mo(s) 1.33 1.34 -0.27; Mo(s) -1.59 1.30 -0.12; Mo(s) 1.28 -1.58 -0.11"}}, "run_times": ["a search for a fragment's poses with the learned potential PET-MAD (116 atoms): 1,231 s on 16 vCPUs (Intel Xeon).", "a search for a step's saddles with the learned potential PET-MAD (116 atoms): 2,141 s on 16 vCPUs (Intel Xeon).", "rev-vdW-DF2 search for a saddle and its ends in our DFT code, with the learned potential PET-MAD choosing the steps (116 atoms): 983 s on 16 vCPUs (AMD EPYC).", "rev-vdW-DF2 relaxation of a slab in our DFT code (108 atoms): 56 s on 16 vCPUs (AMD EPYC).", "rev-vdW-DF2 single point on a slab in our DFT code, with a search for lower electronic states, 3 runs (108 to 116 atoms): 31 to 1,487 s each on 16 vCPUs (AMD EPYC, Intel Xeon).", "r²SCAN+rVV10 single point on a slab in our DFT code, with a search for lower electronic states, 2 runs (108 to 116 atoms): 173 to 227 s each on 16 vCPUs (AMD EPYC).", "optB88-vdW single point on a slab in our DFT code, with a search for lower electronic states, 2 runs (108 to 116 atoms): 95 to 182 s each on 16 vCPUs (Intel Xeon).", "RPBE single point on a slab in our DFT code, with a search for lower electronic states, 2 runs (108 to 116 atoms): 122 to 138 s each on 16 vCPUs (Intel Xeon).", "searches for saddles and their ends with a learned potential, and not DFT (116 atoms): 30 s on one shared H100.", "rev-vdW-DF2 force constants of an adsorbate by finite differences in our DFT code, 2 runs (116 atoms): 552 to 674 s each on 16 vCPUs (AMD EPYC, Intel Xeon)."]}